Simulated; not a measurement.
{"formula": "Mg3As2", "space_group": "Ia-3", "property": "orbital make-up of the electronic states", "method": {"name": "r²SCAN, with Löwdin's projections of the states", "program": "our DFT code", "known_error": "In our tests on 61 crystals, our DFT code and VASP agreed within 0.05 eV on a centre and 1 point on a share nine times in ten, but another choice of orbitals often changes a share by 10 to 60% of itself, and typically moves a centre by 0.1 eV, or by 0.3 for an early metal's d and 0.7 for a metal's p."}, "notes": ["Our DFT code projects the states on free atoms' orbitals, made orthogonal by Löwdin's method, and our own script averages over energy, so counts and shares are approximate.", "A shell's centre is the mean energy of the middle 80% of its filled states, over all its element's atoms, and its marks are the means around their 10% and 90% points. Its count includes its share of the bonds, so a formally empty shell has one too.", "Energies are from the valence-band top, and states are counted down to −17 eV. A shell may have gaps between its marks, so its centre is a mean and needn't be a level. Weight in a distant band can pull a mark far out, and the centre too.", "The shares of the highest filled and the lowest empty state are means over any states that are degenerate with them. Those within 0.3 eV can differ, since a flatter band nearby can outweigh that state.", "The remaining notes are on the crystal's structure and ground state.", "The gap in r²SCAN is typically 20 to 30% too narrow, by our tests."], "caution": "Some of these results are doubtful; see the notes after them.", "values": {"filled_shells": {"As 4s": {"electrons_per_atom": 1.8, "centre_eV": -9.9, "lower_mark_eV": -10.4, "upper_mark_eV": -8.1}, "As 4p": {"electrons_per_atom": 5.1, "centre_eV": -1.72, "lower_mark_eV": -3.6, "upper_mark_eV": -0.4}}, "shares_within_0.3_eV_of_the_valence_band_top_percent": {"As 4p": 97, "the rest": 3}, "shares_within_0.3_eV_of_the_conduction_band_bottom_percent": {"As 4p": 2, "As 4s": 1, "the rest": 97}, "shares_of_the_highest_filled_state_percent": {"As 4p": 98, "the rest": 2}, "shares_of_the_lowest_empty_state_percent": {"As 4p": 1, "As 4s": 1, "the rest": 98}}, "structure": {"cell": {"a": 12.362}, "sites": [["Mg", "48e", 0.105, 0.1357, 0.6295], ["As", "8a", 0, 0, 0], ["As", "24d", 0.2722, 0, 0.25]], "relaxed_in": "r²SCAN", "starting_structure": "a calculated one from the Materials Project"}, "ground_state": {"method": "r²SCAN", "program": "our DFT code", "energy_above_hull_meV_per_atom": 0, "magnetic_order": "none"}, "notes_on_the_results": {"notes": ["The rest of the states lies in shells that aren't named, such as most elements' outer s, or in no orbital, as between the atoms. At the conduction-band bottom it is so large that the named shells are a poor description. Most metals' empty p shells aren't projected on, so their neighbours' counts and shares take in part of that weight."]}, "run_times": {"this_property": ["Our DFT code, r²SCAN single point with density of states (40 atoms, 3×3×3 k-mesh, 7×7×7 k-mesh for the density of states): 73 s on 16 vCPUs (AMD EPYC)."]}}